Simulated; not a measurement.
{"property": "core-level binding energies and their shifts (XPS)", "surface": "bare CoSi₂(111), ending in a Si–Co–Si trilayer", "species": "SiH3 (silyl radical), adsorbed whole. Its Si is bonded to 1 Co and 1 Si of the surface; 1 of its H is bonded to 1 Si of the surface.", "structure_from": "r²SCAN+rVV10 in our DFT code relaxed it, after a search with a learned potential. It's the lowest structure found in which the adsorbate stays whole, and its reactions, which may lead lower, weren't searched for. In that functional it lies at -2.80 eV from the clean slab and the free adsorbate.", "series": ["Core levels after adsorption of SiHx on bare CoSi₂(111), ending in a Si–Co–Si trilayer, changing the number of H", "Core levels after adsorption of SiH3 on bare silicides and aluminides, changing the compound"], "slab": "The slab was cut from the bulk crystal, with 3 Si–Co–Si trilayers. The lowest is held at the bulk's places. Here its cell has 55 Si, 27 Co and 3 H in all, on 1.10 nm², which makes 0.91 of the added species per nm².", "definition": "A binding energy is the energy that takes one electron out of that atom's core shell, with the other electrons relaxed and the nuclei held, as in the main line of an X-ray photoelectron spectrum (XPS). It counts from the Fermi level. For a shift from a gas, the clean face's work function is added. A shift is this line less the other, so that a positive one is a higher binding energy. Its initial-state part is the change in the depth of the shell's Kohn–Sham level without a hole, and its final-state part is the rest, which is negative where the hole is better screened. Satellites, multiplets and vibrations are left out.", "method": "Plane-wave PAW DFT in VASP 6.6.1, in r²SCAN, RPBE and PBEsol, all on that one structure, with a cutoff of 450 eV, real-space projectors, Gaussian smearing of 0.15 eV, a shifted 3×3 mesh, and the Coulomb kernel cut off across the vacuum. The PAW files are Si_GW, Co and H. Each energy is the difference of two self-consistent total energies, with and without the hole (ΔSCF). The hole is spherical and has no spin, and the rest of the core is frozen. The runs have no spin. The electron goes to the Fermi level. Our own classical correction, for a charge and its mirror image with the calculated dipole, takes out the repulsion of the hole's periodic images. Charges are Bader's, from critic2, and count the hole's own. They're only a rough guide to a shift, since a hole makes its atom's basin swell, and the border between two atoms of one element moves easily. So a species' gain of Bader electrons overstates what the hole draws from the slab, most of all where its atom is bonded to the surface. A bond here is a distance within about 0.4 Å of the sum of two covalent radii.", "scale": "The calculation gives only differences, so each functional is made to match one measured line of each element, which no shift depends on: Si 2p3/2 at 107.1 eV in SiH4 gas (our estimate from the 107.3 eV that Ozaki et al., 2016 give for Si 2p, which we take for the doublet's centre); Co 2p3/2 at 778.06 eV from the Fermi level in CoTe₂ (as given by Shelke et al., 2025).", "known_errors": "Our lab check was on faces of metals, clean and with atoms or small molecules. r²SCAN missed 19 measured shifts of the substrate's own top atoms by 0.07 eV on average, or 20% of their mean size (RPBE by 0.06 eV and PBEsol by 0.06 eV), and by 0.1 at most, and had the right sign in 15 of the 15 of 0.2 eV or more. It missed 34 binding energies by 0.20 eV on average, or 0.05% (RPBE by 0.26 eV and PBEsol by 0.27 eV), and by 0.7 at most. In a change of those from one species or surface to another it missed by 0.29 eV, or 23% of the changes' mean size. That met our own marks. It had no case like this one, with such a species on this sort of substrate, so these values' errors may be larger. The scale of Co is set in a metallic crystal, and carries over to other materials less well. On such scales r²SCAN's binding energies of gases were off from measurements by -0.1 to +0.1 eV for Sn, -1.2 to -0.3 eV for Ti, -1.1 to -0.3 eV for Cr, +0.3 to +0.4 eV for Fe and +0.2 to +0.9 eV for Co (at most 0.3%), and no other element was tested. A distance between such a line and another element's has that error too, and shifts between like compounds should be surer. On the molecules by which we chose the PAW files, r²SCAN's shifts differed on average from those of all-electron PySCF, whose whole core relaxes, by 0.18 eV for Si (7%; 6 molecules; 0.11 eV in the final-state part alone) and 0.04 eV for Co (5%; 2 molecules; 0.17 eV in the final-state part alone). In tests on Al, Cu or Ru, a line moved by 0.02 eV on average and 0.07 at most with the holes twice as far apart, at the same coverage (6 holes, in PBEsol); by 0.01 eV on average and 0.02 at most with a finer k-mesh (6 holes, in PBEsol); by 0.04 eV on average and 0.14 at most with a cutoff of 600 eV and exact projectors (6 holes, in r²SCAN). At the top of a tall species the holes' distance moved one by 0.11 eV. No thicker slab of a metal was tested. No shift of a surface species from a free molecule was checked against measurements, and such a one also has the error of the face's vacuum level. The lines are for this coverage, and include the field of the species in the other cells. In three PBEsol tests outside metals, a quarter of the coverage moved a line by 0.14 to 0.37 eV, or 14 to 27% of the species' change to the vacuum level. A line also depends on its structure: bonds 0.02 Å shorter moved one molecule's Hf 4f by 0.22 eV.", "substrate": {"about": "Its own lines are of a hole in a supercell of 81 atoms of the bulk crystal, at the slab's calculated lattice. The scales' crystals have lattices of their own, so even a pure metal's line can differ a little from the one that sets its scale.", "binding_energy_eV": {"Co 2p3/2": {"r²SCAN": 778.54, "RPBE": 778.61, "PBEsol": 778.59}, "Si 2p3/2": {"r²SCAN": 99.39, "RPBE": 99.5, "PBEsol": 99.58}}, "clean_face's_work_function_eV": {"r²SCAN": 5.29, "RPBE": 5.06, "PBEsol": 5.2}, "work_function_with_the_species_in_r²SCAN_eV": 4.96}, "lines": [{"line": "Si 2p3/2", "atom": "Si1", "which_is": "Si in SiH3, bonded to 3 H, and to Co and Si of the surface", "atoms_like_it_with_itself": 1, "bond_lengths_ang": {"H": [1.49, 1.49, 1.7], "surface Co": [2.22], "surface Si": [2.45]}, "height_over_the_clean_face's_outermost_heavy_atom_ang": 1.7, "binding_energy_eV": {"r²SCAN": 99.9, "RPBE": 99.94, "PBEsol": 99.95}, "shifts": [{"from": "the substrate's own line", "eV": {"r²SCAN": 0.52, "RPBE": 0.44, "PBEsol": 0.38}, "initial-state_part_in_r²SCAN_eV": 0.07, "final-state_part_in_r²SCAN_eV": 0.45}, {"from": "free SiH4's Si bonded to 4 H", "eV": {"r²SCAN": -1.9, "RPBE": -2.1, "PBEsol": -1.95}, "initial-state_part_in_r²SCAN_eV": 1.61, "final-state_part_in_r²SCAN_eV": -3.51}], "in_r²SCAN": {"bader_charge_without_and_with_the_hole_e": [1.82, 0.81], "species'_gain_of_bader_electrons_with_the_hole": 1.07, "correction_for_the_hole's_images_already_included_eV": -0.01}}, {"line": "Si 2p3/2", "atom": "Si2", "which_is": "surface Si bonded to H, 3 Co and 3 Si, and to Si of the species", "atoms_like_it_with_itself": 1, "bond_lengths_ang": {"H": [1.66], "Co": [2.24, 2.25, 2.28], "Si": [2.55, 2.59, 2.59], "species Si": [2.45]}, "height_over_the_clean_face's_outermost_heavy_atom_ang": -0.1, "binding_energy_eV": {"r²SCAN": 99.45, "RPBE": 99.53, "PBEsol": 99.6}, "shifts": [{"from": "the substrate's own line", "eV": {"r²SCAN": 0.06, "RPBE": 0.03, "PBEsol": 0.02}, "initial-state_part_in_r²SCAN_eV": 0.03, "final-state_part_in_r²SCAN_eV": 0.03}], "in_r²SCAN": {"bader_charge_without_and_with_the_hole_e": [0.85, -0.2], "correction_for_the_hole's_images_already_included_eV": 0.0}}, {"line": "Co 2p3/2", "atom": "Co3", "which_is": "surface Co bonded to 7 Si, and to Si of the species", "atoms_like_it_with_itself": 1, "bond_lengths_ang": {"Si": "2.27 to 2.41", "species Si": [2.22]}, "height_over_the_clean_face's_outermost_heavy_atom_ang": -0.5, "binding_energy_eV": {"r²SCAN": 778.72, "RPBE": 778.76, "PBEsol": 778.73}, "shifts": [{"from": "the substrate's own line", "eV": {"r²SCAN": 0.18, "RPBE": 0.16, "PBEsol": 0.14}, "initial-state_part_in_r²SCAN_eV": 0.24, "final-state_part_in_r²SCAN_eV": -0.06}], "in_r²SCAN": {"bader_charge_without_and_with_the_hole_e": [-1.2, -0.87], "correction_for_the_hole's_images_already_included_eV": 0.0}}], "agreement_of_the_functionals": {"shifts_whose_sign_they_agree_on": 3, "shifts_whose_sign_they_disagree_on": 0, "other_shifts_within_0.1_eV_of_zero_in_one_or_more": 1, "their_mean_span": "0.10 eV, or 16% of the shifts' mean size"}, "clean_face's_top_atoms'_binding_energies_in_r²SCAN_eV": ["Si bonded to 3 Co and 3 Si, 0.0 Å deep: 98.54", "Co bonded to 7 Si, 0.7 Å deep: 778.24", "Si bonded to 4 Co and 3 Si, 1.4 Å deep: 99.23", "Si bonded to 4 Co, 2.9 Å deep: 99.33"], "structure": {"about": "In Å, with z along the outward normal. The atoms with lines are numbered, and the rest of the species and the slab's nearest atoms follow.", "cell_ang": [[11.259, 0.0, 0.0], [-5.629, 9.75, 0.0], [0.0, 0.0, 21.0]], "atoms": ["Si1 0.00 0.00 0.00", "Si2 -0.01 1.73 -1.74", "Co3 -0.01 -0.51 -2.16", "H -0.01 1.70 -0.08", "H 1.21 -0.02 0.87", "H -1.20 -0.03 0.88", "Co -1.89 2.75 -2.42", "Co 1.88 2.75 -2.42", "Si 1.90 -1.63 -1.66", "Si -1.92 -1.63 -1.66", "Si 1.87 0.55 -3.09", "Si -1.88 0.55 -3.09", "Si 0.00 -2.66 -3.11", "Si -0.01 -0.51 -4.57", "Si 0.00 3.87 -3.12"]}, "run_times": ["the ground state of a slab in VASP, in PBEsol and then RPBE and then r²SCAN (85 atoms): 1,672 s on 16 vCPUs (AMD EPYC).", "a core hole of a slab in VASP, in PBEsol and then RPBE and then r²SCAN, 3 runs (85 atoms): 1,179 to 1,932 s each on 16 vCPUs (AMD EPYC, Intel Xeon)."]}